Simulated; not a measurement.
{"formula": "Ac2CoSnO6", "space_group": "C2/m", "property": "effective masses", "method": {"name": "r²SCAN+U without spin–orbit coupling or phonons, as the bare bands' conductivity masses, averaged over each edge's carriers at 300 K", "program": "The DFT code and BoltzTraP2 26.3.1", "known_error": "We have no test on magnets, whose masses depend strongly on the functional and the U."}, "notes": ["A carrier's mass is the harmonic mean over directions.", "The distance to the next band is the least at one k-point, among the states within 0.1 eV of the edge.", "The moments are held in their order, which a real crystal may have lost at 300 K. Another order, even of nearly the same energy, can halve or double a heavy mass.", "These masses can depend strongly on the U, and with the same U two codes differed by a quarter in one of our tests. Real carriers in such a crystal may hop as small polarons, which are left out.", "The remaining notes are on the crystal's structure and ground state.", "In our tests on oxides, the gap in r²SCAN with a U missed measured ones by 0.5 eV on average, and was about as often too wide as too narrow.", "r²SCAN+U can choose the wrong magnetic order, or give one to a crystal that really has none."], "values": {"electron_mass_mₑ": 1.3, "electron_masses_by_direction_mₑ": {"along b": 1.1, "at 6° from the normal to the ab plane": 1.5, "at 6° from a": 1.6}, "electron_density_of_states_mass_mₑ": 0.89, "effective_density_of_conduction_states_at_300_K_per_cm3": 2.1e+19, "distance_to_the_next_conduction_band_of_its_spin_eV": 0.04, "hole_mass_mₑ": 1.0, "hole_masses_by_direction_mₑ": {"along b": 0.59, "along c": 0.79, "normal to the bc plane": 32}, "hole_density_of_states_mass_mₑ": 1.8, "effective_density_of_valence_states_at_300_K_per_cm3": 6.1e+19, "distance_to_the_next_valence_band_of_its_spin_eV": 0.12}, "structure": {"cell": {"a": 10.034, "b": 5.726, "c": 5.837, "beta": 125.6}, "sites": [["Co", "2a", 0, 0, 0], ["Ac", "4i", 0.2512, 0, 0.7581], ["Sn", "2d", 0, 0.5, 0.5], ["O", "4i", 0.2543, 0, 0.3348], ["O", "8j", 0.0449, 0.2514, 0.7913]], "relaxed_in": "r²SCAN+U (U = 2.3 eV on Co)", "starting_structure": "a calculated one from the Alexandria database"}, "ground_state": {"method": "r²SCAN+U", "program": "dft", "energy_above_hull_meV_per_atom": 0, "magnetic_order": "antiferromagnetic"}, "notes_on_the_results": {"notes": ["The magnetic cell is twice as large as the crystal's primitive cell. That folds the bands, so the next band can be the same one, brought from another wavevector."]}, "run_times": {"this_property": ["r²SCAN+U single point with band energies, 6 runs (20 atoms, 150 k-points, spin-polarised): from 40 s (bands at 63 k-points) to 3.0 min (bands at 320 k-points) on 16 vCPUs, summing to 9.0 min.", "BoltzTraP2, band interpolation and Boltzmann transport (20 atoms, 10 bands, 755 irreducible k-points): 35 s on 4 vCPUs (AMD EPYC).", "Together these used 2.4 vCPU-hours."]}}